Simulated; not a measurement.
{"formula": "RhAgZn2", "space_group": "P4/mmm", "property": "plasma frequency and Fermi velocity", "method": {"name": "r²SCAN", "program": "The DFT code and BoltzTraP2 26.3.1", "known_error": "In our tests on 28 metals, its plasma frequencies missed the measured ones by 13% in the median and were mostly too high, most of all in the magnets Fe and FeSn, at 1.7 and 2.6 times the measured."}, "notes": ["BoltzTraP2 interpolated the bands from 315 irreducible k-points. The sums over the Fermi surface are at 300 K, without spin–orbit coupling. The plasma frequency is Drude's, unscreened. All electrons are taken to have one mean free path λ, which isn't calculated. Correlations that make electrons heavier are left out."], "values": {"plasma_frequency_eV": 4.92, "rms_fermi_velocity_1e5_m_per_s": 8.2, "resistivity_times_mean_free_path_1e-16_ohm_m2": 17.3, "lowest_plasma_frequency_eV": 4.57, "highest_plasma_frequency_eV": 5.54, "resistivity_times_mean_free_path_along_best_axis_1e-16_ohm_m2": 13.4, "resistivity_times_mean_free_path_along_worst_axis_1e-16_ohm_m2": 20.2}, "structure": {"cell": {"a": 4.051, "c": 3.465}, "sites": [["Rh", "1a", 0, 0, 0], ["Ag", "1c", 0.5, 0.5, 0], ["Zn", "2e", 0, 0.5, 0.5]], "relaxed_in": "r²SCAN", "starting_structure": "a calculated one from the Alexandria database"}, "ground_state": {"method": "r²SCAN", "program": "dft", "energy_above_hull_meV_per_atom": 41, "magnetic_order": "none"}, "notes_on_the_results": {"notes": ["The plasma frequency is 4.57 eV in the ab plane and 5.54 along c, with a root mean square of 4.92. On their own k-mesh, these sums have 0.20 states per eV and atom at the Fermi level.", "The resistivity times λ is 20.2 × 10⁻¹⁶ Ω m² in the ab plane and 13.4 along c, with a harmonic mean of 17.3."]}, "run_times": {"this_property": ["r²SCAN single point with band energies, 3 runs (4 atoms, 768 k-points): from 8 s (bands at 135 k-points) to 11 s (bands at 320 k-points) on 4 vCPUs (AMD EPYC), summing to 29 s.", "BoltzTraP2, band interpolation and Boltzmann transport, 2 runs (4 atoms, 3 bands): 7 s (135 irreducible k-points) and 7 s (315 irreducible k-points) on 4 vCPUs (AMD EPYC).", "Together these used 2.9 vCPU-minutes."]}}